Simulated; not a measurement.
{"formula": "Zr2Rh5Sn", "space_group": "Pbam", "property": "Bader charges", "method": {"name": "r²SCAN, with Bader's analysis of the density", "program": "our DFT code", "known_error": "In our tests on over 100 crystals, our DFT code's and VASP's mean charges of an element differed by 0.01 e in the median, and by about 0.3 e at most, in perchlorates, where our DFT code's match a calculation with all the electrons."}, "notes": ["Sites are numbered by element in the order of the structure's list, and are given only where an element's atoms differ by 0.05 e or more.", "A Bader charge is not an oxidation state: in a salt it's usually smaller, and in an alloy it also counts how the atoms share the space.", "Our own script averages the atoms' charges, and gives any maximum of the density on a bond between two like atoms of a non-metal or metalloid to those atoms.", "Electrons between the atoms, as in an electride, count as an atom's unless the density has a maximum there.", "The values leave out spin–orbit coupling."], "values": {"mean_charges_e": {"Zr": 1.74, "Rh": -0.78, "Sn": 0.43}, "charges_of_unlike_sites_e": {"Rh1": -0.78, "Rh2": -0.83, "Rh3": -0.73}, "mean_basin_volumes_Å3": {"Zr": 12.2, "Rh": 17.5, "Sn": 16.3}}, "structure": {"cell": {"a": 5.605, "b": 11.075, "c": 4.119}, "sites": [["Zr", "4g", 0.184, 0.1416, 0], ["Rh", "2b", 0, 0, 0.5], ["Rh", "4g", 0.2059, 0.3851, 0], ["Rh", "4h", 0.0584, 0.7483, 0.5], ["Sn", "2d", 0, 0.5, 0.5]], "relaxed_in": "r²SCAN", "starting_structure": "a calculated one from the Alexandria database"}, "ground_state": {"method": "r²SCAN", "program": "our DFT code", "energy_above_hull_meV_per_atom": 0, "magnetic_order": "none"}, "run_times": {"this_property": ["Our DFT code, r²SCAN single point with Bader charges (16 atoms, 378 k-points): 41 s on 16 vCPUs (Intel Xeon)."]}}